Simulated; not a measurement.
{"step": "Rh(CH2CHCH)* → Rh* + CH2CHCH*", "face": "Rh(211)", "about": "Part of a network of reactions for the thermal atomic layer deposition of Rh on itself. The slab was cut from the crystal at rev-vdW-DF2's lattice (a = 3.811 Å), and is 8.4 Å thick, with its lowest 50% of atoms held. It has (111) terraces three atoms wide, between (100) steps. In rev-vdW-DF2's tests of this slab with Cl, CO and an adatom, a finer k-mesh than the energies' moved an energy of adsorption by up to 0.02 eV (1.3%), a wider cell (where the site was the same) by 0.006 eV (0.4%), and more held layers by 0.03 eV (1.7%), where the percentages are of those energies' mean size. The clean slab has no moment in rev-vdW-DF2, but r²SCAN+rVV10 has a magnetic state that is 2 meV an atom lower, which isn't used.", "method": "Plane-wave PAW DFT in our DFT code. rev-vdW-DF2 made the structures and vibrations, from starts that learned potentials proposed, and r²SCAN+rVV10, optB88-vdW and RPBE are single points on those structures. optB88-vdW is close kin to rev-vdW-DF2, so their agreement shows little, and RPBE has no dispersion, so it binds large fragments too weakly. A star marks what is adsorbed. Each fragment is alone in its cell on a clean face, where a film that grows is crowded and rough. Energies are electronic, with no zero-point energy unless they say so. The slab is Rh72, with its lowest 36 atoms held, in a cell of 1.07 nm² by 25 Å, with a dipole correction. Its k-mesh is 2×2 shifted for structures and 3×3 for energies, which are extrapolated from a Gaussian smearing of 0.2 eV. Each energy had a search for lower electronic states. rev-vdW-DF2's also tested for a magnet, and the other methods have spin only where it found one. Wavenumbers are with the slab held still, so by the reduced mass the stretch of a bond to one of its atoms is too low, by up to about half where that atom is much the lighter. Reactants and products are each at their lowest found, and apart, from runs that aren't among those timed here. Atoms count as bonded within 1.22 times the sum of their covalent radii plus 0.1 Å, and hollows of different stacking aren't told apart.", "search": "The learned potential PET-MAD began 32 scans, and refined the lowest, which it also tried at 24 other places. Another learned potential climbed from 32 copies of the lowest tops. DFT tried 3 of the lowest paths, and a lower one may exist. Moves between sites and conformers are taken to be faster than the step. One calculator jumped between all these structures, which is the likely cause of any warning on its trajectory's energy.", "known_errors": ["Against 15 barriers of small molecules on Ru, Rh, Ir and NiAl, derived from measurements (three are those of functionals that match molecular beams, one of them RPBE), the mean absolute error was 0.41 eV (46% of the mean size) in rev-vdW-DF2, 0.50 (55%) in r²SCAN+rVV10, 0.35 (39%) in optB88-vdW and 0.16 (18%) in RPBE. On average rev-vdW-DF2 put the 7 from the gas 0.56 eV (77%) too low, the 5 splittings on the surface 0.29 eV (31%) too low and the 3 recombinations 0.28 eV (22%) too high. In rev-vdW-DF2, 29 differences between them of over 0.2 eV (0.87 on average) were 58% off, and 86% had the right sign. So rev-vdW-DF2 missed our pass mark (0.2 eV and 25%, with differences under 50% off and 85% right in sign). RPBE met it. Trends between faces are barely tested. No measured case had a halogen, a precursor or a large ligand, or was on Mo or a silicide.", "In all 26 whole reactions that were checked against tabulated enthalpies (of metal halides, carbonyls and RuO₄), all four methods put the way from the gaseous precursor to the film too far uphill, by a mean 1.6 to 1.9 eV a molecule (47% to 57% of the mean size). Their spread doesn't show this error, and how it's shared among the steps is unknown.", "A random 162 steps were searched again on PET-MAD alone, about three times as hard and from another seed. In rev-vdW-DF2 its top was over 0.1 eV lower (about 14% of a typical barrier) in 24, and that much higher in 11. Only 10 of the lower ones were converged saddles that lead to the products, and those were at most 0.5 eV lower.", "As a test of the program alone, VASP made r²SCAN+rVV10 single points on the same structures for 1099 steps of smaller fragments without spin. Its barriers differed from our DFT code's by a mean 0.004 eV (0.6% of their mean size), and by at most 0.03."], "outcome": "The top is a saddle that was converged on DFT's forces, with a negative curvature along its mode. DFT relaxations from its two sides gave the structures before and after it. Those could stop at 0.05 eV/Å, so either may be a shelf and no true minimum.", "top_above_the_reactants_eV": {"rev-vdW-DF2": 0.4, "r²SCAN+rVV10": 0.41, "optB88-vdW": 0.43, "RPBE": 0.45, "range": "0.05 eV, 12% of their mean size (0.03 eV without RPBE)"}, "reaction_energy_eV": {"rev-vdW-DF2": 0.17, "r²SCAN+rVV10": 0.14, "optB88-vdW": 0.18, "RPBE": 0.3, "range": "0.16 eV, 81% of their mean size (0.04 eV without RPBE)", "signs": "agree"}, "rates": {"about": "By transition-state theory, at kT/h over the highest in free energy of the top and the two sides, with no tunnelling, diffusion or count of equivalent paths. Where two fragments meet, a constant is per site, and is to be multiplied by both coverages. The adsorbate's atoms vibrate harmonically on a rigid slab, with imaginary modes and those under 50 cm⁻¹ raised to that, which understates the entropy of what is loosely bound.", "°C": [200, 300, 400], "forward": {"rev-vdW-DF2_zero_point_change_to_the_top_eV": -0.03, "rev-vdW-DF2_prefactor_over_the_top_at_300_°C_per_s": "2.4e+12", "log10_rate_constant_per_s": {"rev-vdW-DF2": [8.4, 9.1, 9.6], "r²SCAN+rVV10": [8.3, 9.0, 9.5], "optB88-vdW": [8.1, 8.9, 9.4], "RPBE": [7.9, 8.7, 9.3], "range": [0.5, 0.4, 0.3], "range_without_RPBE": [0.3, 0.2, 0.2]}}, "backward": {"rev-vdW-DF2_zero_point_change_to_the_top_eV": -0.02, "rev-vdW-DF2_prefactor_over_the_top_at_300_°C_per_s": "4.0e+12", "log10_rate_constant_per_s": {"rev-vdW-DF2": [10.3, 10.7, 11.0], "r²SCAN+rVV10": [9.9, 10.4, 10.8], "optB88-vdW": [10.2, 10.7, 11.0], "RPBE": [11.3, 11.5, 11.7], "range": [1.4, 1.1, 0.9], "range_without_RPBE": [0.4, 0.3, 0.2]}}}, "in_rev-vdW-DF2": {"apart": {"Rh(CH2CHCH)*": "Rh to 5 Rh; C to 1 Rh (×3)", "Rh*": "Rh to 5 Rh", "CH2CHCH*": "C to 2 Rh; C to 1 Rh (×2)"}, "along_the_path": {"before": {"eV_against_the_top_on_the_structures_mesh": -0.09, "parting_Rh1–C2_Å": 2.15, "bonded": "Rh to 5 Rh; C to 2 Rh; C to 1 Rh (×2)"}, "top": {"eV_against_the_top_on_the_structures_mesh": 0.0, "parting_Rh1–C2_Å": 2.85, "bonded": "Rh to 5 Rh; C to 2 Rh; C to 1 Rh (×2)"}, "after": {"eV_against_the_top_on_the_structures_mesh": -0.07, "parting_Rh1–C2_Å": 3.1, "bonded": "Rh to 5 Rh; C to 2 Rh; C to 1 Rh (×2)"}}, "at_the_top": {"bonds_to_the_slab_Å": {"Rh1–Rh(s)": [2.54, 2.56, 2.58, 2.6, 2.65], "C2–Rh(s)": [2.03, 2.16], "C4–Rh(s)": [2.31], "C6–Rh(s)": [2.09]}, "own_bonds_Å": {"C2–H3": 1.1, "C2–C4": 1.43, "C4–H5": 1.1, "C4–C6": 1.45, "C6–H7": 1.1, "C6–H8": 1.1}, "bader_charge_e": -0.29, "bader_charges_e": {"Rh1": 0.01, "C2": -0.28, "H3": 0.04, "C4": -0.08, "H5": 0.05, "C6": -0.11, "H7": 0.04, "H8": 0.03}, "work_function_eV": {"clean": 5.15, "with_it": 4.67}, "d_band_centre_of_the_bonded_atoms_when_clean_eV": -1.71, "largest_move_of_a_slab_atom_Å": 0.15, "wavenumbers_cm-1": "5 114 123 136 174 230 306 427 459 518 642 712 772 925 934 1009 1141 1170 1343 1398 2930 2950 2963 3041", "structure_Å": "Rh1 0.00 0.00 0.76; C2 2.35 1.53 1.23; H3 2.70 0.57 1.63; C4 2.58 2.73 1.99; H5 3.40 2.73 2.72; C6 1.62 3.82 2.05; H7 0.57 3.52 2.12; H8 1.89 4.65 2.72; Rh(s) -0.96 0.98 -1.38; Rh(s) 1.17 -0.78 -1.38; Rh(s) 1.45 1.77 -0.58; Rh(s) -0.27 -2.48 0.03; Rh(s) -2.35 -0.77 0.03; Rh(s) 3.86 2.58 0.08; Rh(s) 1.80 4.38 0.05"}}, "doubts": ["Some of these results are doubtful; see the notes after them."], "notes_on_the_results": {"doubts": ["On a rigid slab the saddle has no imaginary mode, so its lowest one is left out of the rates."]}, "run_times": ["a search for a fragment's poses with the learned potential PET-MAD (80 atoms): 603 s on 16 vCPUs (AMD EPYC).", "a search for a step's saddles with the learned potential PET-MAD (80 atoms): 692 s on 16 vCPUs (AMD EPYC).", "rev-vdW-DF2 search for a saddle and its ends in our DFT code, with the learned potential PET-MAD choosing the steps, 2 runs (80 atoms): 641 to 872 s each on 16 vCPUs (AMD EPYC).", "rev-vdW-DF2 relaxation of a slab in our DFT code (72 atoms): 34 s on 16 vCPUs (AMD EPYC).", "rev-vdW-DF2 single point on a slab in our DFT code, with a search for lower electronic states, 3 runs (72 to 80 atoms): 25 to 371 s each on 16 vCPUs (AMD EPYC).", "r²SCAN+rVV10 single point on a slab in our DFT code, with a search for lower electronic states, 2 runs (72 to 80 atoms): 122 to 205 s each on 16 vCPUs (AMD EPYC).", "optB88-vdW single point on a slab in our DFT code, with a search for lower electronic states, 2 runs (72 to 80 atoms): 38 to 158 s each on 16 vCPUs (AMD EPYC, Intel Xeon).", "RPBE single point on a slab in our DFT code, with a search for lower electronic states, 2 runs (72 to 80 atoms): 29 to 48 s each on 16 vCPUs (AMD EPYC).", "searches for saddles and their ends with a learned potential, and not DFT (80 atoms): 31 s on one shared H100.", "rev-vdW-DF2 force constants of an adsorbate by finite differences in our DFT code, 2 runs (80 atoms): 408 to 503 s each on 16 vCPUs (AMD EPYC)."]}